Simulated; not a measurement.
{"material": "amorphous Hf₀.₈Zr₀.₂O₂ on monolayer MoTe₂", "family": "amorphous insulators on monolayer channels", "design": {"channel": "MoTe2", "host": "Hf", "guest": "Zr", "share": 0.2, "nitrogen": 0}, "what": "one periodic stack of amorphous Hf₀.₈Zr₀.₂O₂ and monolayer MoTe₂, with two interfaces", "formula": "Hf36Mo12Zr9H8O94Te24", "method": "A stack is periodic, with one perfect trigonal prismatic sheet of 12 formula units between the two faces of a film of the insulator. The film was melted and quenched alone by the learned potential PET-MAD, with every mass set to 25 u, and four hydrogens on each face, which extra anions balance (two H₂O in an oxide). Restraints kept it within 21 Å, the anions apart, and each hydrogen on an anion near its face. That potential, with D3's dispersion, laid the sheet on the film and set the stack's height. Then r²SCAN+rVV10 relaxed its atoms for up to about eight steps at Γ, and r²SCAN at one other k-point lined up the sheet and the film's middle by the potentials at their atoms. The insulator's edges are medians over 6 cells of the glass alone, which PET-MAD quenched and r²SCAN relaxed. They are from PBE0 with 1/ε∞ of exact exchange, in one snapshot of PET-MAD's zero-point and 300 K vibrations. The sheet is cut from the 2H crystal, as r²SCAN+rVV10 relaxes that. Its edges are the free sheet's in HSE06, each moved as spin–orbit coupling moves r²SCAN's. The code is our DFT code, but for the crystal, the spin–orbit shifts and the glass's ε∞, which are VASP's.", "check_against_measurements": {"summary": "This method failed its check, against 20 barriers for holes by photoemission on MoS₂ and WS₂ of one or more layers. A change of insulator was 1.31 eV off (root mean square), where 0.5 was allowed and predicting no change gives 1.28. The values were 1.0 eV off, and the worst, one each of TiO₂ and ZnO, 2.5 eV. Three changes of channel on silica were 0.95 eV off, against 0.57. Six conduction edges by internal photoemission were from 0.4 eV too low to 1.4 eV too high. These figures are from before hydrogen was tethered to the anions in the melt. The channel's gap, which the barrier for electrons subtracts, is unchecked, as are the density, the permittivity and the bonds.", "properties": {}}, "caveats": ["The barriers rest on the dipoles of the film's faces, which the potential and the assumed amount of hydrogen set, and the standard errors leave that out. The potential feels no long-range field, and nothing keeps a film unpolarised. So a stack's barriers are for the film's middle, between faces whose own can differ by 2 eV. An insulator that is grown on a sheet may meet it quite differently, and its screening of the sheet's gap isn't included.", "A stack has a gap if r²SCAN gives it over 0.3 eV at its one k-point. The others are averaged in, and the mean is unsound if they are the majority.", "By our own rule, a cell is partly crystallised if its cations' strongest Bragg peak is over half a perfect crystal's. Glassy ones have 0.15 to 0.4 of it, and some lie between.", "The hybrid's gaps of these glasses can miss those of real films by about 2 eV either way. Silica's is 9.9 eV against a measured 8.9 (Afanas'ev and Stesmans, 2000).", "The quick quench leaves defects in some films, such as molecules of water, or silicon with under four anions."], "this_stack": {"electron_barrier_ev": 2.071, "hole_barrier_ev": 2.622, "r2scan_gap_at_one_k_point_ev": 1.527}, "mean_of_all_stacks": {"electron_barrier_ev": 1.819, "hole_barrier_ev": 2.875, "percent_with_a_gap": 100.0}, "partly_crystallised": false, "strongest_bragg_peak_of_the_cations": 0.224, "closest_pair_across_without_hydrogen": {"atoms": "Te–O", "angstrom": 3.21}, "hydrogens_on_no_anion": 0, "quench_ps": 14.1, "structure_from_learned_potential": {"lattice_angstrom": [[12.271, 0.0, 0.0], [-6.135, 10.627, 0.0], [0.0, 0.0, 24.559]], "sites_fractional": [["Mo", 0.1417, 0.6461, 0.0769], ["Te", 0.8096, 0.3129, 0.004], ["Te", 0.8088, 0.3108, 0.1505], ["Mo", 0.3068, 0.9775, 0.0759], ["Te", 0.9746, 0.6449, 0.0041], ["Te", 0.9757, 0.646, 0.1509], ["Mo", 0.1432, 0.1458, 0.0776], ["Te", 0.8088, 0.8113, 0.0042], ["Te", 0.8092, 0.8126, 0.151], ["Mo", 0.3101, 0.4793, 0.0777], ["Te", 0.9762, 0.1454, 0.0044], ["Te", 0.9759, 0.1453, 0.1504], ["Mo", 0.4747, 0.812, 0.0765], ["Te", 0.1428, 0.4786, 0.0045], ["Te", 0.1418, 0.4795, 0.1497], ["Mo", 0.4753, 0.3127, 0.0777], ["Te", 0.1407, 0.9785, 0.0037], ["Te", 0.1429, 0.979, 0.1506], ["Mo", 0.6425, 0.6462, 0.0779], ["Te", 0.3097, 0.3126, 0.0046], ["Te", 0.3097, 0.3125, 0.151], ["Mo", 0.8093, 0.9783, 0.0772], ["Te", 0.4759, 0.6448, 0.0041], ["Te", 0.4762, 0.6473, 0.1502], ["Mo", 0.6433, 0.1456, 0.0765], ["Te", 0.3078, 0.8109, 0.0032], ["Te", 0.3084, 0.8133, 0.1493], ["Mo", 0.8095, 0.4785, 0.0778], ["Te", 0.4762, 0.1465, 0.0038], ["Te", 0.4733, 0.1419, 0.1481], ["Mo", 0.9756, 0.8122, 0.0777], ["Te", 0.6416, 0.4777, 0.0057], ["Te", 0.643, 0.4801, 0.1503], ["Mo", 0.9752, 0.3118, 0.0772], ["Te", 0.6428, 0.9786, 0.0038], ["Te", 0.6419, 0.9779, 0.1493], ["O", 0.7853, 0.9363, 0.5424], ["O", 0.9234, 0.3909, 0.5852], ["Hf", 0.8651, 0.0848, 0.6986], ["Hf", 0.5311, 0.9269, 0.6757], ["O", 0.9511, 0.0826, 0.6327], ["Hf", 0.3044, 0.0648, 0.3339], ["O", 0.8266, 0.7647, 0.4467], ["O", 0.2711, 0.4875, 0.729], ["O", 0.8551, 0.0688, 0.3344], ["O", 0.7532, 0.5636, 0.8871], ["Zr", 0.5847, 0.4331, 0.3053], ["Hf", 0.8982, 0.8059, 0.7315], ["Hf", 0.4216, 0.4438, 0.7419], ["O", 0.2031, 0.7768, 0.5685], ["Hf", 0.2452, 0.2868, 0.326], ["Zr", 0.9644, 0.5741, 0.729], ["O", 0.7479, 0.7328, 0.7874], ["O", 0.317, 0.7464, 0.4634], ["O", 0.3216, 0.5278, 0.453], ["O", 0.6219, 0.2514, 0.6687], ["O", 0.2256, 0.8674, 0.3142], ["O", 0.8742, 0.3053, 0.3255], ["O", 0.6421, 0.0168, 0.2812], ["O", 0.6038, 0.6567, 0.5623], ["O", 0.2714, 0.2728, 0.4108], ["Hf", 0.8969, 0.6677, 0.4907], ["O", 0.7559, 0.5849, 0.3022], ["Hf", 0.4236, 0.4471, 0.4296], ["O", 0.0855, 0.8079, 0.4774], ["O", 0.9548, 0.6164, 0.5633], ["O", 0.8444, 0.4677, 0.6659], ["O", 0.9787, 0.0756, 0.4233], ["Hf", 0.4372, 0.1653, 0.6468], ["Hf", 0.2247, 0.7022, 0.3121], ["Hf", 0.1707, 0.1539, 0.7278], ["O", 0.8658, 0.8177, 0.6493], ["O", 0.6666, 0.3008, 0.5168], ["O", 0.7133, 0.5333, 0.5002], ["Hf", 0.1023, 0.572, 0.5832], ["O", 0.1048, 0.6534, 0.387], ["O", 0.5587, 0.6344, 0.4488], ["O", 0.0807, 0.5123, 0.5062], ["O", 0.1604, 0.0925, 0.2986], ["Hf", 0.1297, 0.8347, 0.398], ["O", 0.6277, 0.3069, 0.2582], ["O", 0.0722, 0.5007, 0.7675], ["O", 0.1062, 0.5567, 0.6729], ["O", 0.6954, 0.1163, 0.3828], ["O", 0.3957, 0.9831, 0.6778], ["O", 0.0303, 0.1919, 0.74], ["O", 0.9147, 0.2827, 0.6925], ["O", 0.405, 0.4702, 0.5868], ["O", 0.3715, 0.0343, 0.573], ["O", 0.5145, 0.5198, 0.2613], ["Zr", 0.381, 0.8205, 0.5416], ["Hf", 0.1868, 0.8997, 0.6861], ["O", 0.4891, 0.6125, 0.7895], ["Hf", 0.4676, 0.1748, 0.5128], ["O", 0.8681, 0.5949, 0.4088], ["Hf", 0.4805, 0.6638, 0.6187], ["Hf", 0.2319, 0.3352, 0.5871], ["O", 0.3171, 0.9652, 0.4043], ["O", 0.8292, 0.1652, 0.476], ["Hf", 0.9215, 0.4716, 0.3677], ["Hf", 0.6755, 0.012, 0.5237], ["O", 0.3329, 0.6853, 0.2588], ["Hf", 0.262, 0.6578, 0.7337], ["O", 0.1423, 0.42, 0.6087], ["O", 0.8507, 0.7548, 0.5508], ["O", 0.5363, 0.9278, 0.5896], ["O", 0.4884, 0.0976, 0.3288], ["O", 0.5249, 0.2094, 0.4305], ["Hf", 0.5043, 0.0369, 0.4068], ["O", 0.3863, 0.7347, 0.674], ["Hf", 0.9326, 0.9404, 0.5867], ["Hf", 0.6212, 0.7589, 0.7369], ["O", 0.7386, 0.1652, 0.5719], ["Zr", 0.1461, 0.1309, 0.463], ["O", 0.5141, 0.5904, 0.686], ["O", 0.8399, 0.3933, 0.4426], ["O", 0.3244, 0.6529, 0.5749], ["Hf", 0.6808, 0.9209, 0.3504], ["O", 0.7067, 0.0855, 0.6765], ["O", 0.3843, 0.4644, 0.3517], ["Zr", 0.9141, 0.2041, 0.3912], ["O", 0.0084, 0.7273, 0.6762], ["O", 0.0369, 0.4075, 0.4005], ["O", 0.0824, 0.9533, 0.7361], ["O", 0.3053, 0.6362, 0.3639], ["O", 0.4956, 0.8816, 0.3769], ["O", 0.0708, 0.2248, 0.3456], ["O", 0.1537, 0.0204, 0.3931], ["O", 0.042, 0.5618, 0.2934], ["O", 0.8172, 0.922, 0.7338], ["Hf", 0.8387, 0.314, 0.5147], ["O", 0.7754, 0.6213, 0.7039], ["Hf", 0.7891, 0.2767, 0.6412], ["O", 0.1056, 0.9259, 0.614], ["O", 0.2826, 0.0906, 0.4919], ["Hf", 0.1853, 0.9342, 0.5434], ["Hf", 0.9939, 0.0118, 0.3476], ["O", 0.809, 0.8569, 0.334], ["Hf", 0.7554, 0.5775, 0.8079], ["O", 0.678, 0.4953, 0.6173], ["Hf", 0.6983, 0.7699, 0.4962], ["O", 0.5859, 0.4629, 0.7718], ["O", 0.3975, 0.254, 0.3164], ["O", 0.5198, 0.0254, 0.491], ["O", 0.6836, 0.8867, 0.431], ["O", 0.4832, 0.3628, 0.4854], ["Hf", 0.1816, 0.5604, 0.4385], ["O", 0.7145, 0.3671, 0.355], ["O", 0.6223, 0.8189, 0.6567], ["O", 0.2925, 0.2782, 0.775], ["O", 0.2019, 0.2768, 0.6649], ["O", 0.5575, 0.7273, 0.3401], ["Hf", 0.6621, 0.4285, 0.7002], ["O", 0.1685, 0.2624, 0.5166], ["Zr", 0.1067, 0.3793, 0.6919], ["Hf", 0.8018, 0.7005, 0.3642], ["O", 0.9412, 0.6921, 0.7834], ["Hf", 0.4184, 0.5958, 0.295], ["O", 0.5593, 0.8741, 0.7512], ["O", 0.4694, 0.3345, 0.6881], ["O", 0.9865, 0.8216, 0.3528], ["O", 0.2466, 0.4147, 0.2691], ["O", 0.4595, 0.2734, 0.5802], ["O", 0.5381, 0.8112, 0.5059], ["Zr", 0.6669, 0.3921, 0.4376], ["O", 0.7911, 0.4506, 0.767], ["Hf", 0.5631, 0.4686, 0.5564], ["O", 0.2706, 0.0975, 0.6812], ["Zr", 0.6861, 0.2046, 0.3123], ["O", 0.0557, 0.9953, 0.5248], ["O", 0.3214, 0.6804, 0.8112], ["O", 0.1946, 0.7742, 0.7361], ["Zr", 0.4684, 0.7334, 0.4257], ["Hf", 0.855, 0.6514, 0.6224], ["O", 0.5925, 0.4789, 0.3879], ["H", 0.0166, 0.52, 0.2587], ["H", 0.5635, 0.2556, 0.2318], ["H", 0.1681, 0.4048, 0.2564], ["H", 0.5543, 0.9715, 0.2713], ["H", 0.0727, 0.4846, 0.8059], ["H", 0.4256, 0.6313, 0.8051], ["H", 0.7552, 0.6275, 0.9104], ["H", 0.3676, 0.7646, 0.8253]]}, "structure_after_r2scan": {"lattice_angstrom": [[12.271, 0.0, 0.0], [-6.135, 10.627, 0.0], [0.0, 0.0, 24.559]], "sites_fractional": [["Mo", 0.0484, 0.5668, 0.0823], ["Te", 0.7186, 0.2323, 0.0087], ["Te", 0.7198, 0.2319, 0.155], ["Mo", 0.2176, 0.8996, 0.0821], ["Te", 0.8831, 0.5645, 0.0083], ["Te", 0.8819, 0.5641, 0.1566], ["Mo", 0.0506, 0.0672, 0.0821], ["Te", 0.7186, 0.733, 0.0082], ["Te", 0.716, 0.7314, 0.1552], ["Mo", 0.2185, 0.3996, 0.0812], ["Te", 0.8852, 0.0668, 0.0082], ["Te", 0.8839, 0.0653, 0.1559], ["Mo", 0.381, 0.7321, 0.0813], ["Te", 0.0506, 0.4003, 0.0091], ["Te", 0.0511, 0.3999, 0.1547], ["Mo", 0.3817, 0.2314, 0.0813], ["Te", 0.0492, 0.8984, 0.0096], ["Te", 0.0489, 0.898, 0.1551], ["Mo", 0.5509, 0.5682, 0.0806], ["Te", 0.2168, 0.2332, 0.0079], ["Te", 0.2181, 0.2343, 0.1552], ["Mo", 0.7199, 0.8998, 0.0815], ["Te", 0.3833, 0.5666, 0.0075], ["Te", 0.3853, 0.5678, 0.1528], ["Mo", 0.5513, 0.067, 0.0821], ["Te", 0.2144, 0.7314, 0.0084], ["Te", 0.2151, 0.7323, 0.1552], ["Mo", 0.7187, 0.3986, 0.0821], ["Te", 0.3844, 0.066, 0.0087], ["Te", 0.3846, 0.0674, 0.1559], ["Mo", 0.8822, 0.7294, 0.0822], ["Te", 0.5509, 0.399, 0.0085], ["Te", 0.5491, 0.4008, 0.1523], ["Mo", 0.8842, 0.2307, 0.082], ["Te", 0.5509, 0.8994, 0.0091], ["Te", 0.5507, 0.8975, 0.1537], ["O", 0.8098, 0.9569, 0.5409], ["O", 0.9503, 0.4088, 0.5857], ["Hf", 0.8897, 0.1035, 0.6983], ["Hf", 0.5566, 0.9477, 0.6745], ["O", 0.9747, 0.0995, 0.6325], ["Hf", 0.3231, 0.0823, 0.3314], ["O", 0.8478, 0.7823, 0.4451], ["O", 0.2926, 0.5051, 0.7284], ["O", 0.8767, 0.0892, 0.3339], ["O", 0.7599, 0.5707, 0.8854], ["Zr", 0.5956, 0.4586, 0.3044], ["Hf", 0.9214, 0.823, 0.7295], ["Hf", 0.4431, 0.4623, 0.7391], ["O", 0.2246, 0.7961, 0.5676], ["Hf", 0.2656, 0.3066, 0.3243], ["Zr", 0.9864, 0.5913, 0.7273], ["O", 0.7695, 0.7486, 0.7847], ["O", 0.3409, 0.7656, 0.4634], ["O", 0.3468, 0.549, 0.4495], ["O", 0.6453, 0.2706, 0.6669], ["O", 0.2422, 0.885, 0.3126], ["O", 0.8963, 0.3253, 0.3263], ["O", 0.6685, 0.0398, 0.2803], ["O", 0.6323, 0.6766, 0.5622], ["O", 0.2941, 0.2938, 0.4085], ["Hf", 0.9188, 0.6809, 0.4875], ["O", 0.7704, 0.6032, 0.3012], ["Hf", 0.448, 0.4669, 0.4277], ["O", 0.1052, 0.8269, 0.4753], ["O", 0.9771, 0.6314, 0.5605], ["O", 0.8684, 0.4855, 0.6642], ["O", 0.0014, 0.0963, 0.4227], ["Hf", 0.4611, 0.1853, 0.6456], ["Hf", 0.2464, 0.7222, 0.3103], ["Hf", 0.1945, 0.1706, 0.7263], ["O", 0.8901, 0.8354, 0.647], ["O", 0.6878, 0.3163, 0.5151], ["O", 0.7347, 0.5529, 0.4982], ["Hf", 0.1293, 0.5924, 0.5827], ["O", 0.1326, 0.6752, 0.3866], ["O", 0.5821, 0.6537, 0.4489], ["O", 0.1126, 0.5311, 0.5071], ["O", 0.1806, 0.1134, 0.2969], ["Hf", 0.1444, 0.8515, 0.3952], ["O", 0.6425, 0.3297, 0.2625], ["O", 0.0941, 0.5207, 0.7673], ["O", 0.1317, 0.5754, 0.6722], ["O", 0.7135, 0.1329, 0.3818], ["O", 0.4206, 0.0029, 0.6754], ["O", 0.0556, 0.2107, 0.7384], ["O", 0.9391, 0.3017, 0.6917], ["O", 0.4287, 0.4921, 0.5842], ["O", 0.3932, 0.0475, 0.5702], ["O", 0.5391, 0.5531, 0.2583], ["Zr", 0.4053, 0.8461, 0.5409], ["Hf", 0.21, 0.9176, 0.6833], ["O", 0.5109, 0.6309, 0.7869], ["Hf", 0.4886, 0.1909, 0.5115], ["O", 0.9038, 0.6313, 0.4023], ["Hf", 0.5054, 0.6855, 0.616], ["Hf", 0.2578, 0.3545, 0.586], ["O", 0.3335, 0.981, 0.4022], ["O", 0.8524, 0.1921, 0.4735], ["Hf", 0.9451, 0.493, 0.3685], ["Hf", 0.7003, 0.0327, 0.5213], ["O", 0.3665, 0.7211, 0.2594], ["Hf", 0.2853, 0.6771, 0.7327], ["O", 0.1706, 0.4409, 0.6077], ["O", 0.879, 0.7748, 0.5481], ["O", 0.5619, 0.9492, 0.5886], ["O", 0.5091, 0.1189, 0.328], ["O", 0.5446, 0.2265, 0.4296], ["Hf", 0.5204, 0.0528, 0.4046], ["O", 0.4129, 0.7551, 0.6747], ["Hf", 0.9556, 0.9587, 0.5849], ["Hf", 0.6443, 0.7782, 0.7346], ["O", 0.7638, 0.1848, 0.5706], ["Zr", 0.1704, 0.1513, 0.4609], ["O", 0.5353, 0.6083, 0.6829], ["O", 0.8793, 0.4524, 0.4515], ["O", 0.3483, 0.677, 0.5754], ["Hf", 0.7015, 0.9428, 0.35], ["O", 0.7321, 0.1055, 0.6758], ["O", 0.4191, 0.4815, 0.3481], ["Zr", 0.9374, 0.2231, 0.3907], ["O", 0.0326, 0.7447, 0.6738], ["O", 0.0549, 0.4251, 0.4025], ["O", 0.1057, 0.9699, 0.734], ["O", 0.3264, 0.6517, 0.3612], ["O", 0.5147, 0.8983, 0.3762], ["O", 0.0924, 0.2449, 0.3454], ["O", 0.1751, 0.0413, 0.391], ["O", 0.0633, 0.5778, 0.2939], ["O", 0.8419, 0.9395, 0.7318], ["Hf", 0.8653, 0.3393, 0.515], ["O", 0.7991, 0.64, 0.7006], ["Hf", 0.8129, 0.2942, 0.6404], ["O", 0.1281, 0.945, 0.6118], ["O", 0.305, 0.1083, 0.4898], ["Hf", 0.2052, 0.9519, 0.5406], ["Hf", 0.0149, 0.0322, 0.3458], ["O", 0.828, 0.879, 0.3335], ["Hf", 0.7762, 0.5945, 0.8067], ["O", 0.7021, 0.5124, 0.6147], ["Hf", 0.7227, 0.7889, 0.4955], ["O", 0.609, 0.4848, 0.7684], ["O", 0.4161, 0.2723, 0.3119], ["O", 0.5417, 0.0419, 0.489], ["O", 0.7051, 0.9103, 0.432], ["O", 0.5061, 0.3815, 0.4838], ["Hf", 0.2057, 0.5812, 0.4373], ["O", 0.744, 0.3868, 0.3593], ["O", 0.6468, 0.8394, 0.6547], ["O", 0.318, 0.2949, 0.7726], ["O", 0.2277, 0.2952, 0.6637], ["O", 0.5814, 0.7462, 0.343], ["Hf", 0.6856, 0.4478, 0.6981], ["O", 0.1977, 0.2843, 0.5148], ["Zr", 0.1302, 0.3965, 0.6904], ["Hf", 0.8202, 0.721, 0.3625], ["O", 0.9622, 0.7089, 0.7814], ["Hf", 0.4409, 0.6222, 0.2957], ["O", 0.5884, 0.8969, 0.7499], ["O", 0.4921, 0.3531, 0.6857], ["O", 0.006, 0.8475, 0.3493], ["O", 0.2644, 0.4438, 0.2737], ["O", 0.4798, 0.2902, 0.5783], ["O", 0.5611, 0.8288, 0.5072], ["Zr", 0.6867, 0.4093, 0.4376], ["O", 0.8122, 0.469, 0.7647], ["Hf", 0.5859, 0.4875, 0.5549], ["O", 0.2941, 0.1152, 0.6793], ["Zr", 0.708, 0.2267, 0.3121], ["O", 0.0795, 0.018, 0.5232], ["O", 0.3445, 0.7002, 0.8105], ["O", 0.2191, 0.7939, 0.7338], ["Zr", 0.4924, 0.7539, 0.4267], ["Hf", 0.8791, 0.6692, 0.6195], ["O", 0.6187, 0.5012, 0.3881], ["H", 0.0343, 0.5273, 0.2612], ["H", 0.5652, 0.2709, 0.2441], ["H", 0.1899, 0.4309, 0.2551], ["H", 0.5875, 0.9909, 0.2628], ["H", 0.0928, 0.5026, 0.8056], ["H", 0.4495, 0.6508, 0.8036], ["H", 0.7255, 0.6021, 0.9124], ["H", 0.3832, 0.7808, 0.8281]]}, "definitions": "The barrier for holes is the channel's valence edge less the insulator's, and that for electrons is the insulator's conduction edge less the channel's. By our own rule, the glass's valence edge passes over one filled level for every 20 anions, which in oxides usually puts it 0.2 to 0.7 eV under the highest, and with nitrogen can put it further. Its conduction edge passes over up to as many empty levels that are spread over fewer than ten atoms.", "run_times": ["r²SCAN and HSE06 on the channel in our DFT code, 2 runs (3 to 12 atoms): 17 to 235 s each on 16 vCPUs (AMD EPYC, Intel Xeon).", "melt, quench and vibrations of the glass with PET-MAD, 6 runs (105 atoms): 1,433 to 2,146 s each on 4 vCPUs (AMD EPYC).", "r²SCAN relaxation of the glass in our DFT code, 6 runs (105 atoms): 159 to 619 s each on 16 vCPUs (AMD EPYC, Intel Xeon).", "levels of the glass in our DFT code, once with HSE06 and twice with dielectric-dependent PBE0, 6 runs (105 atoms): 418 to 557 s each on 16 vCPUs (AMD EPYC).", "melt and quench of the film with PET-MAD, 16 runs (147 atoms): 833 to 2,819 s each on 4 vCPUs (AMD EPYC, Intel Xeon).", "relaxation of the sheet on the film with PET-MAD and D3, 16 runs (183 atoms): 457 to 833 s each on 4 vCPUs (AMD EPYC).", "r²SCAN+rVV10 relaxation of the stack in our DFT code, 16 runs (183 atoms): 135 to 378 s each on 16 vCPUs (AMD EPYC, Intel Xeon)."]}